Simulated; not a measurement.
{"material": "amorphous Si₄₆N₃₇H₁₇ at 2.351 g/cm³", "family": "covalent amorphous films", "design": {"base": "Si", "second": "H", "second_percent": 17, "third": "N", "third_percent": 37, "fourth": null, "fourth_percent": 0, "packing": 88}, "nominal_atomic_percent": {"H": 17.0, "N": 37.0, "Si": 46.0}, "method": "One cell of this glass, which learned potentials quenched from the melt and DFT then relaxed. One cell's values scatter about the glass's. Springs hindered gas molecules from forming while it was hot, and where there is Si they also hinder any O from bonding to C or H. The density is an input. So fast a quench leaves far more dangling bonds than a real film has, and the composition may really crystallise or unmix. VASP then calculated the cells in r²SCAN+rVV10 at one k-point, without spin. A cell counts as relaxed if no force is over 0.15 eV/Å. A learned potential proposes how the ions follow a strain or a field, and directions in which it slides are pinned. That can leave one cell's modulus a fifth too high. The moduli are Voigt's averages, an upper bound. Neighbours are counted within 0.4 Å of the sum of their covalent radii but not across four-membered rings, and their means are over the atoms other than hydrogen. The mean bond length averages each kind of bond's median, and leaves out bonds to hydrogen. The formation energy is from the elements' crystals and molecules, whose runs had their own cutoff and k-meshes, with no correction. The electrons' responses are plain r²SCAN's. The spectrum is of independent electrons on a finer mesh, with the empty bands raised by HSE06's shift. The index is at 633 nm, from ε∞ in a finite field, with that spectrum's dispersion. A defect's absorption can pull a cell's index below √ε∞.", "check_against_measurements": {"summary": "Against measurements on deposited films, at their measured densities, this method's mean error, and its root-mean-square error in a change, were: Young's modulus 15% high and 31% (9 cases, and 4 with no value); index 31% high and 76% (10 cases, and 7 with no value); dielectric constant κ 4% low and 23% (13 cases, and 1 with no value). Over amorphous materials of all sorts, they were 1% high and 2% for 50 bond lengths, and 1% high and 13% for 53 coordination numbers. The index did no better than predicting no change. No formation energy or thermal conductivity was compared.", "properties": {"Young's modulus": {"bar": "missed, with an error in a change of 31%, against a bar of 22% and 143% for predicting no change", "least_change_taken_as_resolved": "37%"}, "dielectric constant κ": {"bar": "missed, with an error in a change of 23%, against a bar of 15% and 40% for predicting no change", "least_change_taken_as_resolved": "27%"}, "mean bond length": {"bar": "missed, with an error in a change of 2.7% among films, against a bar of 2% and 22% for predicting no change", "least_change_taken_as_resolved": "4%"}, "mean coordination number": {"bar": "missed, with an error in a change of 13% (15% among films), against a bar of 10% and 69% for predicting no change", "least_change_taken_as_resolved": "17%"}}, "failed": {"refractive index": "an error in a change of 76%, against a bar of 3.5% and 18% for predicting no change"}}, "atoms_in_the_cell": {"H": 20, "N": 42, "Si": 52}, "density_g_per_cm3": 2.351, "youngs_modulus_gpa": 136.792, "mean_coordination": 3.553, "mean_bond_length_angstrom": 1.892, "formation_energy_ev_per_atom": -0.595, "pressure_gpa": -3.09, "bulk_modulus_gpa": 84.836, "shear_modulus_gpa": 55.549, "failures": [], "structure_from_the_learned_potential": {"cubic_cell_side_angstrom": 11.348, "positions_angstrom": {"H": [[4.831, 4.069, 10.96], [9.848, 7.588, 5.633], [0.196, 1.896, 10.148], [10.01, 1.023, 1.008], [8.833, 10.185, 3.886], [6.939, 8.803, 0.21], [11.074, 2.188, 7.339], [3.343, 2.736, 9.289], [8.874, 6.952, 9.115], [4.399, 11.21, 7.623], [9.101, 7.638, 1.447], [7.976, 6.688, 7.259], [10.276, 9.799, 5.364], [5.77, 9.642, 9.531], [6.505, 8.956, 7.369], [7.617, 6.463, 2.115], [8.043, 4.967, 7.125], [6.362, 7.428, 9.758], [10.219, 0.382, 3.07], [9.478, 0.507, 6.276]], "N": [[5.946, 2.745, 5.512], [8.042, 4.463, 9.666], [0.557, 0.47, 5.004], [8.187, 3.426, 4.014], [1.902, 3.827, 2.347], [0.975, 1.871, 9.495], [11.071, 8.667, 11.049], [5.994, 8.272, 6.824], [3.652, 0.362, 1.088], [10.899, 2.822, 3.651], [10.182, 5.048, 5.249], [0.495, 9.687, 2.737], [5.804, 3.666, 8.219], [8.072, 1.749, 8.769], [1.903, 3.371, 5.07], [11.326, 3.504, 0.826], [1.218, 6.771, 9.367], [10.867, 2.703, 6.482], [4.077, 4.681, 6.548], [10.268, 5.773, 10.861], [8.216, 3.967, 6.905], [3.519, 2.223, 6.958], [2.163, 4.305, 10.751], [4.306, 7.294, 5.03], [10.414, 5.085, 8.122], [3.113, 8.072, 7.494], [3.057, 10.978, 3.9], [0.757, 6.753, 6.645], [4.154, 4.834, 3.732], [0.924, 6.43, 1.057], [3.877, 2.125, 3.352], [9.901, 7.91, 2.013], [6.441, 5.525, 5.452], [0.375, 7.046, 3.874], [9.052, 10.805, 10.518], [1.271, 1.142, 2.41], [3.503, 5.805, 1.018], [1.624, 9.153, 5.314], [3.996, 5.895, 9.323], [1.683, 4.251, 7.956], [2.734, 7.977, 2.804], [10.002, 5.186, 2.432]], "Si": [[2.58, 7.282, 1.242], [5.073, 5.304, 8.108], [1.982, 3.262, 9.403], [3.386, 10.999, 10.832], [3.617, 8.622, 10.973], [7.46, 1.94, 3.057], [2.972, 7.358, 9.108], [10.655, 10.978, 6.166], [5.416, 0.049, 1.102], [3.729, 5.025, 10.817], [4.39, 8.564, 6.236], [10.723, 9.289, 1.378], [0.262, 11.336, 3.215], [9.765, 4.145, 3.795], [7.507, 3.265, 8.526], [5.846, 9.795, 2.84], [7.805, 0.729, 10.059], [4.713, 10.713, 4.63], [7.736, 4.067, 0.051], [4.414, 7.798, 3.33], [0.285, 10.065, 8.125], [7.074, 1.904, 0.731], [9.921, 4.521, 0.768], [0.187, 6.981, 10.809], [5.963, 7.754, 11.158], [6.675, 5.861, 1.136], [0.568, 2.719, 2.256], [0.705, 5.714, 8.049], [6.545, 6.648, 6.878], [2.988, 0.803, 2.608], [5.405, 1.682, 4.179], [0.435, 2.378, 5.062], [10.064, 9.535, 9.836], [1.74, 0.305, 9.191], [3.121, 0.546, 7.297], [5.678, 11.008, 10.145], [2.587, 3.677, 6.622], [10.002, 4.156, 6.723], [2.995, 3.57, 3.626], [9.319, 11.05, 0.917], [1.499, 8.344, 6.868], [10.936, 6.627, 5.36], [4.725, 5.744, 2.298], [7.204, 3.928, 5.333], [4.709, 5.615, 5.145], [9.332, 5.576, 9.418], [7.965, 10.883, 2.9], [2.131, 10.864, 5.345], [4.979, 3.066, 6.853], [1.36, 8.497, 3.715], [10.909, 6.622, 2.436], [1.419, 4.58, 0.896]]}}, "structure_relaxed_by_dft": {"cubic_cell_side_angstrom": 11.348, "positions_angstrom": {"H": [[4.862, 4.029, 10.968], [9.816, 7.599, 5.678], [0.087, 1.864, 9.969], [10.055, 1.134, 1.07], [8.701, 10.374, 3.86], [6.979, 8.779, 0.156], [10.874, 2.069, 7.266], [3.342, 2.726, 9.306], [8.758, 6.891, 9.069], [4.46, 11.21, 7.607], [9.108, 7.699, 1.425], [7.948, 6.627, 7.287], [10.279, 9.799, 5.347], [5.712, 9.655, 9.495], [6.523, 8.939, 7.308], [7.583, 6.513, 2.144], [8.048, 4.957, 7.139], [6.333, 7.364, 9.719], [10.206, 0.363, 3.108], [9.517, 0.514, 6.254]], "N": [[5.954, 2.715, 5.504], [8.098, 4.404, 9.671], [0.579, 0.475, 5.011], [8.187, 3.499, 3.99], [1.911, 3.831, 2.365], [0.994, 1.853, 9.509], [11.13, 8.712, 11.061], [5.99, 8.248, 6.788], [3.694, 0.345, 1.138], [10.9, 2.853, 3.644], [10.226, 5.061, 5.261], [0.527, 9.702, 2.74], [5.822, 3.672, 8.21], [8.027, 1.692, 8.719], [1.906, 3.348, 5.084], [0.001, 3.563, 0.836], [1.243, 6.783, 9.383], [10.861, 2.709, 6.474], [4.077, 4.646, 6.567], [10.289, 5.807, 10.84], [8.223, 3.965, 6.901], [3.521, 2.204, 6.974], [2.176, 4.306, 10.764], [4.235, 7.216, 5.083], [10.429, 5.095, 8.123], [3.113, 8.103, 7.516], [3.074, 10.967, 3.917], [0.751, 6.796, 6.672], [4.159, 4.792, 3.736], [0.93, 6.452, 1.078], [3.878, 2.11, 3.368], [9.905, 7.969, 1.999], [6.416, 5.507, 5.453], [0.348, 7.094, 3.895], [9.118, 10.91, 10.518], [1.279, 1.16, 2.428], [3.496, 5.775, 1.038], [1.652, 9.173, 5.334], [4.001, 5.881, 9.325], [1.687, 4.258, 7.971], [2.728, 7.932, 2.829], [10.007, 5.227, 2.432]], "Si": [[2.582, 7.274, 1.253], [5.063, 5.273, 8.102], [1.973, 3.257, 9.422], [3.451, 11.003, 10.884], [3.659, 8.61, 10.994], [7.422, 1.998, 2.947], [2.983, 7.365, 9.129], [10.685, 10.958, 6.174], [5.471, 11.33, 1.29], [3.757, 4.994, 10.824], [4.37, 8.533, 6.228], [10.763, 9.337, 1.339], [0.263, 11.345, 3.213], [9.769, 4.184, 3.799], [7.52, 3.233, 8.531], [5.848, 9.579, 2.791], [7.82, 0.715, 10.074], [4.77, 10.65, 4.526], [7.791, 4.058, 0.063], [4.409, 7.762, 3.392], [0.254, 10.086, 8.185], [6.897, 1.967, 0.585], [9.948, 4.575, 0.757], [0.192, 7.043, 10.817], [5.981, 7.743, 11.125], [6.695, 5.867, 1.131], [0.568, 2.734, 2.249], [0.713, 5.735, 8.062], [6.534, 6.626, 6.859], [2.992, 0.794, 2.622], [5.44, 1.655, 4.111], [0.424, 2.378, 5.055], [9.817, 9.383, 9.765], [1.768, 0.285, 9.217], [3.151, 0.523, 7.332], [5.748, 10.966, 10.262], [2.581, 3.653, 6.642], [10.01, 4.169, 6.73], [2.996, 3.541, 3.637], [9.382, 11.158, 0.884], [1.477, 8.403, 6.914], [10.925, 6.661, 5.386], [4.731, 5.715, 2.321], [7.203, 3.922, 5.321], [4.683, 5.566, 5.156], [9.324, 5.585, 9.409], [7.896, 11.003, 2.769], [2.157, 10.88, 5.362], [4.994, 3.026, 6.854], [1.372, 8.517, 3.732], [10.892, 6.673, 2.449], [1.462, 4.618, 0.922]]}}, "run_times": ["melt and quenches on learned NEPs in LAMMPS, and an anneal on PET-MAD-S 1.6, 6 runs (111 to 115 atoms): 5,783 to 6,408 s each on 4 vCPUs (AMD EPYC).", "r²SCAN+rVV10 relaxation in VASP, 6 runs (111 to 115 atoms): 316 to 1,065 s each on 16 vCPUs (AMD EPYC, Intel Xeon).", "r²SCAN response to a field in VASP, 4 runs (111 to 115 atoms): 685 to 1,385 s each on 16 vCPUs (AMD EPYC, Intel Xeon).", "r²SCAN response to a field in VASP (again, by damped steps, as the Born charges had missed their sum rule), 2 runs (111 to 115 atoms): 4,444 to 5,120 s each on 16 vCPUs (AMD EPYC).", "r²SCAN+rVV10 force constants in VASP, 4 runs (111 to 115 atoms): 518 to 806 s each on 16 vCPUs (AMD EPYC, Intel Xeon).", "r²SCAN+rVV10 elastic constants in VASP, 6 runs (111 to 115 atoms): 725 to 1,222 s each on 16 vCPUs (AMD EPYC, Intel Xeon).", "HSE06 levels in VASP, 4 runs (111 to 115 atoms): 131 to 174 s each on 16 vCPUs (AMD EPYC, Intel Xeon).", "r²SCAN optical spectrum in VASP, 4 runs (111 to 115 atoms): 432 to 523 s each on 16 vCPUs (AMD EPYC, Intel Xeon)."]}